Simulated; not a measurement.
{"formula": "Ag3OF", "space_group": "P2_1/c", "property": "spin–orbit splittings at the band edges", "method": {"name": "r²SCAN with spin–orbit coupling", "program": "dft", "known_error": "In our tests on 11 semiconductors with no atom heavier than tellurium, r²SCAN's split-off energies were typically 5% under the measured ones (in Carrier and Wei, arXiv:cond-mat/0403409), while its gaps are usually too narrow, and its spin splittings have had only one test against measurement (Sakano et al., arXiv:1205.3005)."}, "notes": ["The bands, and so the gap, were made self-consistent with spin–orbit coupling, with no atom moved.", "The crystal has an inversion, which with time reversal keeps every level twofold, so no band's spins are split.", "Coordinates of k are in the reciprocal axes of the conventional cell.", "The remaining notes are on the crystal's structure and ground state.", "r²SCAN puts Cu's and Ag's filled d levels too high, so such a compound's gap is typically 0.8 to 1.5 eV too narrow, and can close."], "structure": {"cell": {"a": 5.654, "b": 5.615, "c": 10.203, "beta": 112.08}, "sites": [["Ag", "4e", 0.041, 0.0086, 0.2608], ["Ag", "4e", 0.2001, 0.1555, 0.0107], ["Ag", "4e", 0.3229, 0.6722, 0.1404], ["O", "4e", 0.2563, 0.2117, 0.7279], ["F", "4e", 0.3824, 0.7513, 0.9375]], "relaxed_in": "r²SCAN", "starting_structure": "a calculated one from the Alexandria database"}, "values": {"r²SCAN_gap_without_the_coupling_eV": 0.3, "r²SCAN_gap_with_the_coupling_eV": 0.31, "valence_top_at": "near k = (0.46, 0, −0.63)", "conduction_bottom_at": "Γ", "valence_spin_splitting_meV": 0, "valence_spin_splitting_coefficient_α_eV_Å": 0, "conduction_spin_splitting_meV": 0, "conduction_spin_splitting_coefficient_α_eV_Å": 0}, "ground_state": {"method": "r²SCAN", "program": "dft", "energy_above_hull_meV_per_atom": 64, "magnetic_order": "none"}, "notes_on_the_results": {"notes": ["Without the coupling, neither edge is a threefold level that lies clear of the other bands, so no split-off energy is given."]}, "run_times": {"this_property": ["r²SCAN+SOC single point with band energies (20 atoms, 48 k-points, with a search for the band edges over many further k-points): 50 s on 16 vCPUs (Intel Xeon)."]}}